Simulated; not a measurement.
{"formula": "AgZnInTe3", "space_group": "Cm", "property": "point defect", "of": {"defect": "Zn on In's site"}, "method": {"name": "r²SCAN+rVV10 supercell at one k-point, searched from several starting structures in PBEsol, corrected for its size, and set against HSE06's band edges", "program": "VASP 6.6.1, with our DFT code for the band edges and the permittivity, and pydefect 0.10.1 for the correction", "known_error": "This sort of defect wasn't checked systematically, but donors' levels deeper than 0.1 eV were 0.4 eV from measured ones on average, and anion vacancies' 0.6 eV; formation energies were 0.5 eV off for Schottky and Frenkel pairs, nearly all in halides, and a like calculation of neutral oxygen vacancies was 0.8 eV off."}, "notes": ["Charges from +1 to −1 were calculated, in a supercell of 48 atoms whose images lie 10.9 Å apart. There, at one mean-value k-point, away from Γ, VASP relaxed eight defect structures with PBEsol, and then, with r²SCAN+rVV10, the best at each charge that the defect held. A relaxation stops, often at its first step in the second functional, once it is predicted to gain under 4 meV more in the first or 8 meV in the second, and that gain is counted. One that runs out of steps may have up to 50 meV left. The size correction (after Kumagai and Oba) uses a static permittivity of 11.3 to 12.0 by axis.", "Only the nearest neighbours are listed, so longer bonds may be left out.", "The remaining notes are on the crystal's structure and ground state.", "r²SCAN+rVV10 puts Cu's and Ag's filled d levels too high, so such a compound's gap is typically 0.6 to 1.1 eV too narrow, and can close.", "With spin–orbit coupling a gap in r²SCAN+rVV10 is usually too narrow, so it needn't be nearer the real one than the gap without."], "caution": "Some of these results are doubtful; see the notes after them.", "values": {"host_band_gap_eV": 1.02, "stable_charges": [0, -1], "transition_levels": [{"charges": "0/-1", "above_valence_band_eV": 0.03, "below_conduction_band_eV": 0.99, "kind": "shallow acceptor"}], "formation_energy_with_fermi_level_at_valence_band_top_eV": {"0": 0.43, "-1": 0.46}, "formation_energy_with_fermi_level_in_mid_gap_eV": -0.05, "growth_for_these_energies": {"favours_the_defect": "most", "chemical_potentials_from_elements_at_0_K_eV": {"Zn": -1.07, "In": -1.18}, "in_equilibrium_with": ["the phases into which the crystal would decompose, in its place", "elemental Te", "solid ZnTe from the Materials Project", "solid AgInTe₂ from the Materials Project", "solid Ag₂Te from the Materials Project"]}, "opposite_growth": {"chemical_potentials_from_elements_at_0_K_eV": {"Zn": -0.71, "In": -0.58}, "in_equilibrium_with": ["the phases into which the crystal would decompose, in its place", "elemental Ag", "solid ZnTe from the Materials Project", "solid AgInTe₂ from the Materials Project", "solid ZnIn₂Te₄ from the Materials Project"], "adds_to_formation_energy_eV": 0.24}}, "structure": {"cell": {"a": 14.823, "b": 4.45, "c": 6.367, "beta": 115.52}, "sites": [["Ag", "2a", 0, 0, 0], ["Zn", "2a", 0.3389, 0, 0.3382], ["In", "2a", 0.6688, 0, 0.6552], ["Te", "2a", 0.1746, 0, 0.9364], ["Te", "2a", 0.4945, 0, 0.2489], ["Te", "2a", 0.8377, 0, 0.5656]], "relaxed_in": "r²SCAN+rVV10", "starting_structure": "a calculated one, made by putting other elements into a structure from the Materials Project or the Crystallography Open Database and relaxing it with the learned potential PET-OMat"}, "ground_state": {"method": "r²SCAN+rVV10", "program": "our DFT code", "energy_above_hull_meV_per_atom": 14, "magnetic_order": "none"}, "notes_on_the_results": {"notes": ["Aligned by the mean electrostatic potential, HSE06's valence-band top lies 0.27 eV below r²SCAN+rVV10's, and its conduction-band bottom 0.19 eV above r²SCAN+rVV10's, whose gap is 0.55 eV with the supercell's settings. These values leave out spin–orbit coupling, which narrows the ground state's gap by 0.12 eV. Unless it is said below, a deep level stays put while those edges move, so its depth changes by that edge's shift.", "The level (0/−1) is shallow: no deeper state of its hole was found by a search that began in PBEsol, and a hydrogen-like model with a calculated band mass of 0.29 free-electron masses binds it by roughly 0.029 eV.", "At a charge of −1, it has 4 Te at 2.59 to 2.68 Å, where In had 4 Te at 2.76 to 2.83 Å.", "These energies put the crystal 14 meV per atom above its competing phases of other formulas, which is within the functional's error, so it is taken as level with them, which narrows the chemical potentials' range or fixes them.", "With the Fermi level at the valence-band top, the formation energy is 1.27 eV at a charge of +1. By these runs that charge is never stable, and in a larger cell the defect may not keep it.", "With the Fermi level less than 0.56 eV below the conduction-band bottom its energy is below zero, so it would form until it had pushed the Fermi level back."]}, "run_times": {"this_property": ["Our DFT code, r²SCAN single point, 2 runs (6 atoms): 9 s (48 k-points) and 20 s (192 k-points) on 4 vCPUs (AMD EPYC).", "Our DFT code, r²SCAN single point with band energies (6 atoms, 135 k-points, bands at 164 k-points): 15 s on 16 vCPUs (AMD EPYC).", "Our DFT code, r²SCAN single point with band energies, 2 runs (6 atoms, 135 k-points): 21 s (bands at 16 k-points) and 30 s (bands at 4 k-points) on 4 vCPUs (AMD EPYC).", "Our DFT code, HSE06 single point with band energies (6 atoms, 72 k-points, bands at 1 k-point): 72 s on 16 vCPUs (AMD EPYC).", "Our DFT code, HSE06 single point (6 atoms, 72 k-points): 63 s on 16 vCPUs (AMD EPYC).", "Our DFT code, r²SCAN DFPT Γ-point phonons, permittivity and Born charges with their ground state (6 atoms, 192 k-points, further k-points of its own for the field's response): 1.7 min on 16 vCPUs (AMD EPYC).", "pydefect, finite-size charge corrections, 12 runs: 2 to 3 s each on 4 vCPUs (AMD EPYC), summing to 32 s.", "Its runs, timed or not, include those on the perfect crystal, and any on an element, but not those behind its hull of competing phases."]}}